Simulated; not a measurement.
{"formula": "Ta2AlB6", "space_group": "P6/mmm", "property": "optical response and colour of a metal", "method": {"name": "r²SCAN", "program": "dft", "known_error": "In our tests on 21 metals, its reflectance near 633 nm missed the measured one by 4 percentage points in the median, but by 19 to 28 in copper, TiN and AuAl₂, and in an earlier test by 38 in VN."}, "notes": ["The spectrum is that of independent particles, without local fields or spin–orbit coupling. The free electrons' damping isn't calculated, but taken as 0.1 eV. The transitions between bands are smeared by 0.1 eV, and their lifetimes, which would smooth peaks and dips, are left out.", "A reflectance is a flat surface's at normal incidence, and the colour is that of its mirror reflection in daylight. They and ε are means over polarisations. The film is free-standing and has that mean ε, and the sunlight is AM1.5G. The sphere is far smaller than the wavelength, and a value for a range is a mean over photon energy.", "The lowest plasmon is taken as the first energy at which ε₁ rises through zero with an ε₂ under 2, or under 5 if that zero is sharp."], "values": {"unscreened_plasma_energy_of_free_electrons_eV": 6.14, "least_unscreened_plasma_energy_over_polarisations_eV": 5.96, "polarisation_of_plasmon_and_onset": "none, as they are those of the mean ε", "lowest_plasmon_eV": null, "interband_onset_eV": null, "reflectance_percent": {"450 nm": 52, "550 nm": 57, "633 nm": 57, "650 nm": 56}, "permittivity_at_633_nm": {"ε1": -0.28, "ε2": 23}, "interband_ε2": {"0.5 eV": 56, "0.75 eV": 35, "1 eV": 33, "1.25 eV": 22, "1.5 eV": 22, "2 eV": 23, "3 eV": 16, "5 eV": 8.4}, "plasmonic_quality_−ε1/ε2_at_633_nm": 0.01, "colour_CIELAB": {"L*": 80, "a*": -1, "b*": 4, "C*": 5}, "sunlight_absorbed_by_an_opaque_piece_percent": 38, "daylight_through_a_10_nm_film_percent": 21, "width_of_hyperbolic_range_eV": 0.0, "absorption_of_a_small_sphere_in_water_um2_per_um3": {"400 to 700 nm": 14, "700 to 1350 nm": 5.1}, "mean_interband_ε2_from_800_to_2500_nm": 31}, "structure": {"cell": {"a": 5.273, "c": 3.316}, "sites": [["Ta", "2c", "1/3", "2/3", 0], ["Al", "1a", 0, 0, 0], ["B", "6k", 0.3297, 0, 0.5]], "relaxed_in": "r²SCAN", "starting_structure": "a calculated one from the Alexandria database"}, "ground_state": {"method": "r²SCAN", "program": "dft", "energy_above_hull_meV_per_atom": 110, "magnetic_order": "none"}, "notes_on_the_results": {"notes": ["The free electrons' plasma energy is 6.14 eV (6.2 across c and 6.0 along c). The mean ε₁ first rises through zero at 3.32 eV, but with an ε₂ of 14 that is too damped to count as a plasmon. The mean ε has no plasmon up to 23 eV.", "Up to 8 eV, the mean ε₂ of the transitions between bands has a local peak of 11 at 7.2 eV. It is already over 1 at 0.3 eV, the lowest energy that is looked at, so no onset is given.", "At 633 nm, by axis, ε is −1.3 + 21i across c and 1.8 + 28i along c. Depending on the polarisation, it reflects 56% across c and 58% along c, a contrast of 2 points.", "The absorption of a small sphere of it in water has no strong, clear peak between 0.5 and 5 eV, but rises to 53 μm² per μm³ by 5 eV. The sphere's plasmon needs ε₁ near −3.5 and a small ε₂.", "From 1.20 eV to 2.92 eV, ε₁ is negative for one polarisation and positive for another, and that is the widest of several such stretches. But to count as hyperbolic it has to be larger in size than ε₂ in both, and no such range is 0.05 eV wide. Within that stretch it comes nearest at 1.47 eV, where ε is −11 + 22i across c and 12 + 26i along c."]}, "run_times": {"this_property": ["r²SCAN single point with independent-particle optics (9 atoms, 832 k-points, 64 bands, k·p interpolation between the k-points): 33 s on 4 vCPUs (AMD EPYC)."]}}